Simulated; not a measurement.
{"formula": "SmCuSb2", "space_group": "P4/nmm", "property": "Bader charges", "method": {"name": "r²SCAN, with Bader's analysis of the density", "program": "our DFT code", "known_error": "In our tests on ten compounds of lanthanides with 4f in the core, our DFT code's charge on the lanthanide was 0.03 to 0.08 e higher than VASP's, and no other element's differed by more."}, "notes": ["Sites are numbered by element in the order of the structure's list, and are given only where an element's atoms differ by 0.05 e or more.", "A Bader charge is not an oxidation state: in a salt it's usually smaller, and in an alloy it also counts how the atoms share the space.", "Our own script averages the atoms' charges, and gives any maximum of the density on a bond between two like atoms of a non-metal or metalloid to those atoms.", "Electrons between the atoms, as in an electride, count as an atom's unless the density has a maximum there.", "The values leave out spin–orbit coupling.", "The remaining notes are on the crystal's structure and ground state.", "Sm is calculated as trivalent, with its 4f electrons held in the core, so their moment and levels are left out. Its PAW file is pslibrary's, regenerated with an added f projector that was set by agreement with VASP.", "The ground state's values with spin–orbit coupling are our DFT code's without it, plus the changes that VASP finds in r²SCAN, since our DFT code can't add it with our PAW files that hold 4f electrons in the core."], "caution": "The crystal's structure or ground state is in some doubt; see the notes after the results.", "structure": {"origin_choice": 2, "cell": {"a": 4.29, "c": 10.218}, "sites": [["Sm", "2c", 0.25, 0.25, 0.2519], ["Cu", "2a", 0.75, 0.25, 0], ["Sb", "2b", 0.75, 0.25, 0.5], ["Sb", "2c", 0.25, 0.25, 0.8472]], "relaxed_in": "r²SCAN", "starting_structure": "a calculated one from the Materials Project"}, "values": {"mean_charges_e": {"Sm": 1.54, "Cu": -0.09, "Sb": -0.73}, "charges_of_unlike_sites_e": {"Sb1": -0.57, "Sb2": -0.89}, "mean_basin_volumes_Å3": {"Sm": 19.5, "Cu": 15.0, "Sb": 29.8}}, "ground_state": {"method": "r²SCAN", "program": "our DFT code", "energy_above_hull_meV_per_atom": 0, "magnetic_order_without_4f_moments": "none"}, "notes_on_the_results": {"notes": ["The remaining notes are on the crystal's structure and ground state.", "Learned potentials relaxed some other structures of this formula and put them higher, and DFT didn't calculate them, so one may still be lower."]}, "run_times": {"this_property": ["Our DFT code, r²SCAN single point with Bader charges (8 atoms, 486 k-points): 26 s on 4 vCPUs (AMD EPYC)."]}}